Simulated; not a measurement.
{"formula": "Ba8As5Se", "space_group": "I-4", "property": "surface energy and work function", "of": {"face": "(1 0 1)", "terminations": ["As, with Ba at 0.75 Å and Se at 0.86 Å beneath it as cut", "Ba, with As at 0.08 Å, 2 Ba at 0.97 Å, As at 1.83 Å, Ba at 1.91 Å, As at 2.71 Å, Ba at 3.47 Å and As at 3.60 Å beneath it as cut"]}, "method": {"name": "r²SCAN+rVV10 on a slab", "program": "dft", "known_error": "In our r²SCAN tests, work functions were 0.2 eV too low on average and up to 0.7 (37 faces of 16 crystals), and five elements' mean surface energies within 21% of measurement; compounds' are untested."}, "notes": ["The surface stress is rough: in our test on one face of a metal, it went from 0.8 to 1.9 N/m with the mesh and the thickness.", "The cut breaks 13.0 Ba–As (3.28 to 3.61 Å) and 4.3 Ba–Se (3.31 to 3.60 Å) bonds per nm², for the two new faces together.", "The slab's two sides differ, so its energy and stress are their means, and any pair of numbers is in the order of the terminations.", "The slab is bare and stoichiometric. A learned potential (PET-OMat) chose its cut and starting positions, from which r²SCAN+rVV10 relaxed it, with its middle held. A reconstruction may have been missed, and no other thickness was tried."], "caution": "Some of these results are doubtful; see the notes after them.", "structure": {"cell": {"a": 9.918, "c": 9.891}, "sites": [["Ba", "8g", 0.0712, 0.1786, 0.3052], ["Ba", "8g", 0.0695, 0.3188, 0.9425], ["As", "2a", 0, 0, 0], ["As", "8g", 0.1265, 0.2486, 0.624], ["Se", "2c", 0, 0.5, 0.25]], "relaxed_in": "r²SCAN+rVV10", "starting_structure": "a guess, made by putting other elements into another crystal's structure, and relaxing or resizing it with learned potentials", "slab": {"atoms": 28, "thickness_A": 14.0, "surface_cell": {"a": 8.58, "b": 8.58, "gamma": 70.6}}}, "values": {"mean_surface_energy_J_per_m2": 0.75, "work_function_eV": [3.84, 2.67], "mean_tensile_surface_stress_averaged_over_directions_N_per_m": -0.3, "outer_atoms_move_out_from_slab_middle_A": [{"As": -0.48}, {"Ba": -0.09}]}, "ground_state": {"method": "r²SCAN+rVV10", "program": "dft", "energy_above_hull_meV_per_atom": 0, "magnetic_order": "none"}, "notes_on_the_results": {"notes": ["Those differ slightly, which adds to the error of any difference between the runs, and can by itself fail a check.", "Another cut of this face gives 0.76 J/m², as the mean of its two sides.", "The remaining notes are on the crystal's structure and ground state.", "The ground state's Fermi level lies about 0.2 eV below a gap of about 1.4 eV, with 1 hole between them for every 14 atoms."]}, "run_times": {"this_property": ["The learned potential PET-OMat, first guess at the structure, which DFT may not use (14 atoms): 7 s on 4 vCPUs (Intel Xeon).", "The learned potential PET-OMat, screening and relaxations of candidate slabs, 3 runs (at most 112 atoms): from 53 s (1 face) to 5.5 min (13 faces) on 16 vCPUs (AMD EPYC), summing to 7.5 min.", "r²SCAN+rVV10 relaxation in a fixed cell, 5 runs (cell with vacuum, 5 steps): from 69 s (28 atoms, 25 k-points) to 5.2 min (56 atoms, 15 k-points) on 16 vCPUs, summing to 14 min.", "r²SCAN+rVV10 single point (42 atoms, 36 k-points, cell with vacuum): 7.2 min on 16 vCPUs (Intel Xeon).", "r²SCAN+rVV10 single point, 9 runs: from 60 s (14 atoms, 490 k-points) to 8.2 min (56 atoms, 28 k-points, cell with vacuum) on 16 vCPUs, summing to 36 min.", "Together these used 17 vCPU-hours.", "These runs were for 5 cuts of its faces together."]}}